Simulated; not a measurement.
{"material": "amorphous B₀.₇Ca₀.₃O₁.₃₅ on 4H-SiC", "family": "amorphous insulators on GaN and silicon carbide", "design": {"channel": "4H-SiC", "host": "B", "guest": "Ca", "share": 0.3, "nitrogen": 0}, "what": "one periodic stack of amorphous B₀.₇Ca₀.₃O₁.₃₅ and 4H-SiC(0001), with two interfaces", "formula": "Ca15B34C120H24O78Si120", "method": "Quenched from the melt with the learned potential PET-MAD, and partly relaxed in r²SCAN with the channel's inner planes held. The barriers use this stack's line-up, HSE06 edges for the channel, and dielectric-dependent PBE0 edges for the vibrating glass. The channel is two mirrored halves, whose backs are capped with hydrogen and face each other across a gap.", "check_against_measurements": {"summary": "Barriers for holes were compared with 18 photoemission values from three groups, mostly of simple oxides on GaN. A change of insulator within one group's values was 0.63 eV off, against 1.03 eV for predicting no change, but among the metal oxides alone it was hardly better than predicting no change. Barriers for electrons failed the same check (1.6 eV off, no better than no change), and oxynitrides, the interface's own dipole and the other properties are unchecked.", "properties": {"barrier for holes": {"bar": "missed, with an error in a change of 0.63 eV, where 0.5 was allowed and predicting no change gives 1.03", "least_change_taken_as_resolved": "0.65 eV"}}, "failed": {"barrier for electrons": "an error in a change of 1.63 eV, against a bar of 0.50 and 1.60 for predicting no change"}}, "known_limit": "Against 12 measured cases on GaN and SiC, ten of this method's conduction edges were within about 0.8 eV, as often high as low. MgO's was about 3 eV too low, and that of an oxide of Al and Ti 1.5 eV too high. So a change in the barrier for electrons between insulators was no better than predicting none.", "caveats": ["By our own rule, a cell is partly crystallised if its cations' strongest Bragg peak is over half a perfect crystal's. Glassy ones have 0.15 to 0.4 of it, and some lie between.", "The hybrid's gaps of these glasses can miss those of real films by about 2 eV either way. Silica's is 9.9 eV against a measured 8.9 (Afanas'ev and Stesmans, 2000), and MgO's barriers on GaN are 2.3 eV for holes and 0.1 for electrons, against a measured 1.2 and 2.8 (Supardan and colleagues, 2019)."], "quench_ps": 13.8, "partly_crystallised": false, "strongest_bragg_peak_of_the_cations": 0.124, "barriers_ev": {"electrons": 0.877, "holes": 4.275}, "r2scan_gap_at_one_k_point_ev": 2.789, "largest_force_left_ev_angstrom": 0.084, "structure_from_learned_potential": {"lattice_angstrom": [[9.228, 5.328, 0.0], [-9.228, 5.328, 0.0], [0.0, 0.0, 48.822]], "sites_fractional": [["Si", 1.0, 0.5034, 0.5629], ["Si", 0.1662, 0.8397, 0.563], ["Si", 0.994, 0.0015, 0.5598], ["Si", 0.1687, 0.3383, 0.5614], ["Si", 0.3311, 0.663, 0.5605], ["Si", 0.3317, 0.1674, 0.5627], ["Si", 0.4933, 0.5005, 0.5607], ["Si", 0.6708, 0.8384, 0.5593], ["Si", 0.4985, 0.9991, 0.5623], ["Si", 0.6666, 0.3376, 0.5634], ["Si", 0.8326, 0.6677, 0.5633], ["Si", 0.8318, 0.1646, 0.5604], ["C", 0.1668, 0.6704, 0.5495], ["C", 0.3338, 0.0023, 0.5489], ["C", 0.1651, 0.1685, 0.5492], ["C", 0.3306, 0.4998, 0.5466], ["C", 0.4988, 0.8324, 0.5487], ["C", 0.4987, 0.3352, 0.5492], ["C", 0.665, 0.6666, 0.5491], ["C", 0.8323, 0.0025, 0.5459], ["C", 0.6657, 0.1685, 0.5495], ["C", 0.8333, 0.5019, 0.5492], ["C", 0.9977, 0.8351, 0.5488], ["C", 0.9994, 0.3348, 0.5494], ["Si", 0.1664, 0.6675, 0.5104], ["Si", 0.3333, 0.0003, 0.5103], ["Si", 0.1667, 0.1671, 0.5101], ["Si", 0.3327, 0.4997, 0.509], ["Si", 0.4994, 0.8332, 0.5099], ["Si", 0.4999, 0.3334, 0.5104], ["Si", 0.6666, 0.6662, 0.5101], ["Si", 0.8333, 0.0005, 0.5085], ["Si", 0.6663, 0.1673, 0.5104], ["Si", 0.8333, 0.5003, 0.5106], ["Si", 0.9995, 0.8331, 0.5102], ["Si", 0.9999, 0.3338, 0.5102], ["C", 0.1667, 0.5, 0.497], ["C", 0.3333, 0.8333, 0.497], ["C", 0.1667, 1.0, 0.497], ["C", 0.3333, 0.3333, 0.497], ["C", 0.5, 0.6667, 0.497], ["C", 0.5, 0.1667, 0.497], ["C", 0.6667, 0.5, 0.497], ["C", 0.8333, 0.8333, 0.497], ["C", 0.6667, 1.0, 0.497], ["C", 0.8333, 0.3333, 0.497], ["C", 0.0, 0.6667, 0.497], ["C", 0.0, 0.1667, 0.497], ["Si", 0.1667, 0.5, 0.4582], ["Si", 0.3333, 0.8333, 0.4582], ["Si", 0.1667, 1.0, 0.4582], ["Si", 0.3333, 0.3333, 0.4582], ["Si", 0.5, 0.6667, 0.4582], ["Si", 0.5, 0.1667, 0.4582], ["Si", 0.6667, 0.5, 0.4582], ["Si", 0.8333, 0.8333, 0.4582], ["Si", 0.6667, 1.0, 0.4582], ["Si", 0.8333, 0.3333, 0.4582], ["Si", 0.0, 0.6667, 0.4582], ["Si", 0.0, 0.1667, 0.4582], ["C", 0.1667, 0.6667, 0.4452], ["C", 0.3333, 0.0, 0.4452], ["C", 0.1667, 0.1667, 0.4452], ["C", 0.3333, 0.5, 0.4452], ["C", 0.5, 0.8333, 0.4452], ["C", 0.5, 0.3333, 0.4452], ["C", 0.6667, 0.6667, 0.4452], ["C", 0.8333, 0.0, 0.4452], ["C", 0.6667, 0.1667, 0.4452], ["C", 0.8333, 0.5, 0.4452], ["C", 0.0, 0.8333, 0.4452], ["C", 0.0, 0.3333, 0.4452], ["Si", 0.1667, 0.6667, 0.4066], ["Si", 0.3333, 0.0, 0.4066], ["Si", 0.1667, 0.1667, 0.4066], ["Si", 0.3333, 0.5, 0.4066], ["Si", 0.5, 0.8333, 0.4066], ["Si", 0.5, 0.3333, 0.4066], ["Si", 0.6667, 0.6667, 0.4066], ["Si", 0.8333, 0.0, 0.4066], ["Si", 0.6667, 0.1667, 0.4066], ["Si", 0.8333, 0.5, 0.4066], ["Si", 0.0, 0.8333, 0.4066], ["Si", 0.0, 0.3333, 0.4066], ["C", 1.0, 0.5, 0.3938], ["C", 0.1667, 0.8333, 0.3938], ["C", 0.0, 0.0, 0.3938], ["C", 0.1667, 0.3333, 0.3938], ["C", 0.3333, 0.6667, 0.3938], ["C", 0.3333, 0.1667, 0.3938], ["C", 0.5, 0.5, 0.3938], ["C", 0.6667, 0.8333, 0.3938], ["C", 0.5, 1.0, 0.3938], ["C", 0.6667, 0.3333, 0.3938], ["C", 0.8333, 0.6667, 0.3938], ["C", 0.8333, 0.1667, 0.3938], ["Si", 1.0, 0.5, 0.355], ["Si", 0.1667, 0.8333, 0.355], ["Si", 0.0, 0.0, 0.355], ["Si", 0.1667, 0.3333, 0.355], ["Si", 0.3333, 0.6667, 0.355], ["Si", 0.3333, 0.1667, 0.355], ["Si", 0.5, 0.5, 0.355], ["Si", 0.6667, 0.8333, 0.355], ["Si", 0.5, 1.0, 0.355], ["Si", 0.6667, 0.3333, 0.355], ["Si", 0.8333, 0.6667, 0.355], ["Si", 0.8333, 0.1667, 0.355], ["C", 0.1667, 0.6667, 0.3421], ["C", 0.3333, 0.0, 0.3421], ["C", 0.1667, 0.1667, 0.3421], ["C", 0.3333, 0.5, 0.3421], ["C", 0.5, 0.8333, 0.3421], ["C", 0.5, 0.3333, 0.3421], ["C", 0.6667, 0.6667, 0.3421], ["C", 0.8333, 0.0, 0.3421], ["C", 0.6667, 0.1667, 0.3421], ["C", 0.8333, 0.5, 0.3421], ["C", 0.0, 0.8333, 0.3421], ["C", 0.0, 0.3333, 0.3421], ["H", 0.1667, 0.6667, 0.3202], ["H", 0.3333, 0.0, 0.3202], ["H", 0.1667, 0.1667, 0.3202], ["H", 0.3333, 0.5, 0.3202], ["H", 0.5, 0.8333, 0.3202], ["H", 0.5, 0.3333, 0.3202], ["H", 0.6667, 0.6667, 0.3202], ["H", 0.8333, 0.0, 0.3202], ["H", 0.6667, 0.1667, 0.3202], ["H", 0.8333, 0.5, 0.3202], ["H", 0.0, 0.8333, 0.3202], ["H", 0.0, 0.3333, 0.3202], ["Si", 0.9928, 0.4935, 0.9982], ["Si", 0.1708, 0.8378, 0.9992], ["Si", 0.9975, 0.0015, 0.9996], ["Si", 0.1699, 0.3332, 0.0011], ["Si", 0.3374, 0.6689, 0.9993], ["Si", 0.332, 0.1716, 0.0015], ["Si", 0.5061, 0.5041, 0.0004], ["Si", 0.6586, 0.8339, 0.9998], ["Si", 0.4934, 0.001, 0.0003], ["Si", 0.6699, 0.3327, 0.9999], ["Si", 0.8276, 0.6647, 0.0002], ["Si", 0.8309, 0.1688, 0.9999], ["C", 0.1649, 0.6645, 0.0104], ["C", 0.3312, 0.0039, 0.0138], ["C", 0.1637, 0.1654, 0.0142], ["C", 0.3365, 0.5019, 0.0126], ["C", 0.4964, 0.836, 0.0137], ["C", 0.503, 0.3356, 0.0127], ["C", 0.6662, 0.6715, 0.0137], ["C", 0.8295, 0.9998, 0.0118], ["C", 0.6634, 0.1646, 0.0134], ["C", 0.833, 0.5013, 0.0133], ["C", 0.9992, 0.8331, 0.0112], ["C", 0.0012, 0.3331, 0.0128], ["Si", 0.1659, 0.6658, 0.0505], ["Si", 0.333, 0.0007, 0.0519], ["Si", 0.1656, 0.166, 0.0521], ["Si", 0.3341, 0.5007, 0.0514], ["Si", 0.4995, 0.8339, 0.0517], ["Si", 0.5011, 0.3339, 0.0515], ["Si", 0.6665, 0.6676, 0.0518], ["Si", 0.8325, 0.0, 0.0511], ["Si", 0.6659, 0.1661, 0.0516], ["Si", 0.8335, 0.5002, 0.0514], ["Si", 0.0001, 0.8332, 0.0509], ["Si", 0.0002, 0.3334, 0.0513], ["C", 0.1667, 0.5, 0.0644], ["C", 0.3333, 0.8333, 0.0644], ["C", 0.1667, 1.0, 0.0644], ["C", 0.3333, 0.3333, 0.0644], ["C", 0.5, 0.6667, 0.0644], ["C", 0.5, 0.1667, 0.0644], ["C", 0.6667, 0.5, 0.0644], ["C", 0.8333, 0.8333, 0.0644], ["C", 0.6667, 1.0, 0.0644], ["C", 0.8333, 0.3333, 0.0644], ["C", 0.0, 0.6667, 0.0644], ["C", 0.0, 0.1667, 0.0644], ["Si", 0.1667, 0.5, 0.1031], ["Si", 0.3333, 0.8333, 0.1031], ["Si", 0.1667, 1.0, 0.1031], ["Si", 0.3333, 0.3333, 0.1031], ["Si", 0.5, 0.6667, 0.1031], ["Si", 0.5, 0.1667, 0.1031], ["Si", 0.6667, 0.5, 0.1031], ["Si", 0.8333, 0.8333, 0.1031], ["Si", 0.6667, 1.0, 0.1031], ["Si", 0.8333, 0.3333, 0.1031], ["Si", 0.0, 0.6667, 0.1031], ["Si", 0.0, 0.1667, 0.1031], ["C", 0.1667, 0.6667, 0.1161], ["C", 0.3333, 0.0, 0.1161], ["C", 0.1667, 0.1667, 0.1161], ["C", 0.3333, 0.5, 0.1161], ["C", 0.5, 0.8333, 0.1161], ["C", 0.5, 0.3333, 0.1161], ["C", 0.6667, 0.6667, 0.1161], ["C", 0.8333, 0.0, 0.1161], ["C", 0.6667, 0.1667, 0.1161], ["C", 0.8333, 0.5, 0.1161], ["C", 0.0, 0.8333, 0.1161], ["C", 0.0, 0.3333, 0.1161], ["Si", 0.1667, 0.6667, 0.1547], ["Si", 0.3333, 0.0, 0.1547], ["Si", 0.1667, 0.1667, 0.1547], ["Si", 0.3333, 0.5, 0.1547], ["Si", 0.5, 0.8333, 0.1547], ["Si", 0.5, 0.3333, 0.1547], ["Si", 0.6667, 0.6667, 0.1547], ["Si", 0.8333, 0.0, 0.1547], ["Si", 0.6667, 0.1667, 0.1547], ["Si", 0.8333, 0.5, 0.1547], ["Si", 0.0, 0.8333, 0.1547], ["Si", 0.0, 0.3333, 0.1547], ["C", 1.0, 0.5, 0.1675], ["C", 0.1667, 0.8333, 0.1675], ["C", 0.0, 0.0, 0.1675], ["C", 0.1667, 0.3333, 0.1675], ["C", 0.3333, 0.6667, 0.1675], ["C", 0.3333, 0.1667, 0.1675], ["C", 0.5, 0.5, 0.1675], ["C", 0.6667, 0.8333, 0.1675], ["C", 0.5, 1.0, 0.1675], ["C", 0.6667, 0.3333, 0.1675], ["C", 0.8333, 0.6667, 0.1675], ["C", 0.8333, 0.1667, 0.1675], ["Si", 1.0, 0.5, 0.2063], ["Si", 0.1667, 0.8333, 0.2063], ["Si", 0.0, 0.0, 0.2063], ["Si", 0.1667, 0.3333, 0.2063], ["Si", 0.3333, 0.6667, 0.2063], ["Si", 0.3333, 0.1667, 0.2063], ["Si", 0.5, 0.5, 0.2063], ["Si", 0.6667, 0.8333, 0.2063], ["Si", 0.5, 1.0, 0.2063], ["Si", 0.6667, 0.3333, 0.2063], ["Si", 0.8333, 0.6667, 0.2063], ["Si", 0.8333, 0.1667, 0.2063], ["C", 0.1667, 0.6667, 0.2192], ["C", 0.3333, 0.0, 0.2192], ["C", 0.1667, 0.1667, 0.2192], ["C", 0.3333, 0.5, 0.2192], ["C", 0.5, 0.8333, 0.2192], ["C", 0.5, 0.3333, 0.2192], ["C", 0.6667, 0.6667, 0.2192], ["C", 0.8333, 0.0, 0.2192], ["C", 0.6667, 0.1667, 0.2192], ["C", 0.8333, 0.5, 0.2192], ["C", 0.0, 0.8333, 0.2192], ["C", 0.0, 0.3333, 0.2192], ["H", 0.1667, 0.6667, 0.2411], ["H", 0.3333, 0.0, 0.2411], ["H", 0.1667, 0.1667, 0.2411], ["H", 0.3333, 0.5, 0.2411], ["H", 0.5, 0.8333, 0.2411], ["H", 0.5, 0.3333, 0.2411], ["H", 0.6667, 0.6667, 0.2411], ["H", 0.8333, 0.0, 0.2411], ["H", 0.6667, 0.1667, 0.2411], ["H", 0.8333, 0.5, 0.2411], ["H", 0.0, 0.8333, 0.2411], ["H", 0.0, 0.3333, 0.2411], ["O", 0.1947, 0.37, 0.5951], ["O", 0.2789, 0.0497, 0.7115], ["O", 0.6316, 0.6992, 0.8191], ["O", 0.6761, 0.4709, 0.6744], ["O", 0.8293, 0.5167, 0.9107], ["B", 0.3279, 0.4983, 0.6044], ["O", 0.435, 0.113, 0.8733], ["O", 0.3208, 0.455, 0.682], ["O", 0.212, 0.158, 0.7629], ["O", 0.4984, 0.803, 0.9255], ["O", 0.3539, 0.8006, 0.837], ["B", 0.3046, 0.8729, 0.8225], ["O", 0.1585, 0.8513, 0.5959], ["O", 0.9566, 0.7911, 0.8472], ["B", 0.8816, 0.6876, 0.7379], ["O", 0.6704, 0.9651, 0.744], ["Ca", 0.4955, 0.159, 0.6209], ["B", 0.1991, 0.2652, 0.77], ["B", 0.6793, 0.9582, 0.772], ["O", 0.6636, 0.5894, 0.9258], ["B", 0.5389, 0.3471, 0.6723], ["O", 0.4696, 0.3135, 0.6487], ["O", 0.6104, 0.0098, 0.789], ["O", 0.2275, 0.405, 0.8549], ["O", 0.1464, 0.6795, 0.7546], ["O", 0.4653, 0.9926, 0.9669], ["O", 0.1589, 0.1608, 0.9328], ["O", 0.0045, 0.5049, 0.5961], ["B", 0.7643, 0.3692, 0.9098], ["Ca", 0.5085, 0.8179, 0.62], ["O", 0.8047, 0.2965, 0.9273], ["O", 0.36, 0.9424, 0.7964], ["Ca", 0.1347, 0.0192, 0.6223], ["B", 0.6658, 0.584, 0.9535], ["O", 0.3702, 0.376, 0.8222], ["Ca", 0.9546, 0.3295, 0.6246], ["B", 0.0111, 0.0528, 0.9392], ["O", 0.1839, 0.8835, 0.8282], ["O", 0.4813, 0.2633, 0.6961], ["B", 0.7709, 0.6043, 0.9084], ["O", 0.7357, 0.6628, 0.7395], ["O", 0.4643, 0.5024, 0.5944], ["O", 0.4291, 0.0419, 0.6748], ["B", 0.2863, 0.3302, 0.8472], ["Ca", 0.3774, 0.8515, 0.8906], ["O", 0.7978, 0.6513, 0.967], ["O", 0.6577, 0.7551, 0.6493], ["O", 0.8217, 0.7104, 0.8889], ["O", 0.2014, 0.863, 0.9663], ["Ca", 0.3097, 0.6042, 0.75], ["B", 0.4939, 0.767, 0.9514], ["B", 0.4741, 0.9684, 0.7804], ["B", 0.7995, 0.4536, 0.6726], ["B", 0.4906, 0.3613, 0.8191], ["O", 0.461, 0.7901, 0.7193], ["B", 0.029, 0.579, 0.7418], ["O", 0.5342, 0.5164, 0.967], ["O", 0.823, 0.1874, 0.9669], ["O", 0.8668, 0.4704, 0.6488], ["B", 0.7989, 0.8618, 0.6446], ["O", 0.1572, 0.8371, 0.8764], ["O", 0.6574, 0.2994, 0.8905], ["B", 0.1011, 0.8335, 0.852], ["O", 0.44, 0.9428, 0.7524], ["O", 0.3358, 0.6355, 0.5941], ["O", 0.8363, 0.1391, 0.5942], ["B", 0.8374, 0.6995, 0.8617], ["O", 0.9926, 0.0082, 0.9666], ["O", 0.4988, 0.9891, 0.5955], ["O", 0.6306, 0.8288, 0.9663], ["O", 0.3214, 0.1883, 0.9681], ["B", 0.3927, 0.1105, 0.6943], ["B", 0.8309, 0.0021, 0.6034], ["B", 0.061, 0.2519, 0.6791], ["O", 0.3747, 0.8142, 0.6567], ["O", 0.9572, 0.4541, 0.9659], ["B", 0.576, 0.1539, 0.8848], ["O", 0.4666, 0.5033, 0.7352], ["Ca", 0.7215, 0.0261, 0.9267], ["O", 0.9861, 0.8179, 0.7306], ["O", 0.7011, 0.8711, 0.5924], ["O", 0.9165, 0.0005, 0.9197], ["B", 0.9534, 0.4019, 0.7031], ["O", 0.9766, 0.3117, 0.6867], ["O", 0.4718, 0.6962, 0.7848], ["O", 0.3238, 0.162, 0.5958], ["O", 0.3666, 0.6811, 0.9662], ["O", 0.1941, 0.3802, 0.7723], ["O", 0.6087, 0.4713, 0.8063], ["Ca", 0.0113, 0.681, 0.6243], ["Ca", 0.6441, 0.5272, 0.6247], ["Ca", 0.1977, 0.0316, 0.8999], ["O", 0.1264, 0.3018, 0.6527], ["B", 0.6628, 0.591, 0.8236], ["O", 0.4958, 0.251, 0.8323], ["B", 0.3332, 0.9425, 0.952], ["O", 0.8214, 0.995, 0.6328], ["O", 0.9186, 0.8512, 0.6503], ["B", 0.5249, 0.9004, 0.7364], ["Ca", 0.3454, 0.5925, 0.8256], ["O", 0.6047, 0.05, 0.8897], ["O", 0.0774, 0.1552, 0.6934], ["Ca", 0.2046, 0.9238, 0.7548], ["O", 0.3403, 0.5118, 0.6345], ["B", 0.601, 0.5759, 0.7377], ["B", 0.324, 0.904, 0.6628], ["Ca", 0.2915, 0.28, 0.716], ["B", 0.6069, 0.7534, 0.7949], ["O", 0.8943, 0.5697, 0.7435], ["B", 0.2679, 0.4227, 0.6562], ["O", 0.9657, 0.0064, 0.5933], ["O", 0.1922, 0.8887, 0.6569], ["Ca", 0.0507, 0.928, 0.6896], ["O", 0.0416, 0.4755, 0.7251], ["O", 0.7271, 0.8742, 0.7841], ["O", 0.6596, 0.3401, 0.5967], ["O", 0.3316, 0.9674, 0.9255], ["O", 0.7244, 0.5869, 0.8474], ["O", 0.2958, 0.2176, 0.861], ["B", 0.2311, 0.2302, 0.9563], ["O", 0.8289, 0.665, 0.5964], ["B", 0.4098, 0.1939, 0.855], ["B", 0.8234, 0.3241, 0.9566], ["Ca", 0.4731, 0.6976, 0.6792], ["O", 0.8394, 0.4216, 0.6972], ["O", 0.6943, 0.3286, 0.9672], ["O", 0.1918, 0.3221, 0.968]]}, "structure_after_r2scan": {"lattice_angstrom": [[9.228, 5.328, 0.0], [-9.228, 5.328, 0.0], [0.0, 0.0, 48.822]], "sites_fractional": [["Si", 0.9993, 0.5005, 0.562], ["Si", 0.1661, 0.8361, 0.5624], ["Si", 0.9951, 0.0, 0.5593], ["Si", 0.1697, 0.3365, 0.5605], ["Si", 0.3312, 0.6614, 0.5602], ["Si", 0.3314, 0.1652, 0.5625], ["Si", 0.4943, 0.499, 0.5599], ["Si", 0.6717, 0.8364, 0.559], ["Si", 0.4986, 0.9981, 0.5623], ["Si", 0.667, 0.3374, 0.5631], ["Si", 0.8341, 0.6662, 0.5631], ["Si", 0.8316, 0.1622, 0.5603], ["C", 0.167, 0.668, 0.5492], ["C", 0.3337, 0.0003, 0.5489], ["C", 0.1659, 0.1671, 0.549], ["C", 0.3314, 0.499, 0.5464], ["C", 0.4995, 0.8314, 0.549], ["C", 0.4984, 0.3332, 0.5491], ["C", 0.6661, 0.6652, 0.5491], ["C", 0.8328, 0.0009, 0.5458], ["C", 0.6661, 0.1676, 0.5498], ["C", 0.8334, 0.5006, 0.5489], ["C", 0.9984, 0.8337, 0.5488], ["C", 0.9994, 0.3321, 0.5492], ["Si", 0.1667, 0.6672, 0.5102], ["Si", 0.3334, 0.0001, 0.5103], ["Si", 0.1669, 0.1668, 0.5099], ["Si", 0.3328, 0.4996, 0.5087], ["Si", 0.4994, 0.8329, 0.5098], ["Si", 0.4998, 0.3329, 0.5102], ["Si", 0.6669, 0.666, 0.5099], ["Si", 0.8333, 0.0003, 0.5084], ["Si", 0.6664, 0.1672, 0.5104], ["Si", 0.8332, 0.5001, 0.5103], ["Si", 0.9996, 0.8328, 0.51], ["Si", 0.9997, 0.333, 0.51], ["C", 0.1667, 0.5, 0.497], ["C", 0.3333, 0.8333, 0.497], ["C", 0.1667, 1.0, 0.497], ["C", 0.3333, 0.3333, 0.497], ["C", 0.5, 0.6667, 0.497], ["C", 0.5, 0.1667, 0.497], ["C", 0.6667, 0.5, 0.497], ["C", 0.8333, 0.8333, 0.497], ["C", 0.6667, 1.0, 0.497], ["C", 0.8333, 0.3333, 0.497], ["C", 0.0, 0.6667, 0.497], ["C", 0.0, 0.1667, 0.497], ["Si", 0.1667, 0.5, 0.4582], ["Si", 0.3333, 0.8333, 0.4582], ["Si", 0.1667, 1.0, 0.4582], ["Si", 0.3333, 0.3333, 0.4582], ["Si", 0.5, 0.6667, 0.4582], ["Si", 0.5, 0.1667, 0.4582], ["Si", 0.6667, 0.5, 0.4582], ["Si", 0.8333, 0.8333, 0.4582], ["Si", 0.6667, 1.0, 0.4582], ["Si", 0.8333, 0.3333, 0.4582], ["Si", 0.0, 0.6667, 0.4582], ["Si", 0.0, 0.1667, 0.4582], ["C", 0.1667, 0.6667, 0.4452], ["C", 0.3333, 0.0, 0.4452], ["C", 0.1667, 0.1667, 0.4452], ["C", 0.3333, 0.5, 0.4452], ["C", 0.5, 0.8333, 0.4452], ["C", 0.5, 0.3333, 0.4452], ["C", 0.6667, 0.6667, 0.4452], ["C", 0.8333, 0.0, 0.4452], ["C", 0.6667, 0.1667, 0.4452], ["C", 0.8333, 0.5, 0.4452], ["C", 0.0, 0.8333, 0.4452], ["C", 0.0, 0.3333, 0.4452], ["Si", 0.1667, 0.6667, 0.4066], ["Si", 0.3333, 0.0, 0.4066], ["Si", 0.1667, 0.1667, 0.4066], ["Si", 0.3333, 0.5, 0.4066], ["Si", 0.5, 0.8333, 0.4066], ["Si", 0.5, 0.3333, 0.4066], ["Si", 0.6667, 0.6667, 0.4066], ["Si", 0.8333, 0.0, 0.4066], ["Si", 0.6667, 0.1667, 0.4066], ["Si", 0.8333, 0.5, 0.4066], ["Si", 0.0, 0.8333, 0.4066], ["Si", 0.0, 0.3333, 0.4066], ["C", 1.0, 0.5, 0.3938], ["C", 0.1667, 0.8333, 0.3938], ["C", 0.0, 0.0, 0.3938], ["C", 0.1667, 0.3333, 0.3938], ["C", 0.3333, 0.6667, 0.3938], ["C", 0.3333, 0.1667, 0.3938], ["C", 0.5, 0.5, 0.3938], ["C", 0.6667, 0.8333, 0.3938], ["C", 0.5, 1.0, 0.3938], ["C", 0.6667, 0.3333, 0.3938], ["C", 0.8333, 0.6667, 0.3938], ["C", 0.8333, 0.1667, 0.3938], ["Si", 1.0, 0.5, 0.355], ["Si", 0.1667, 0.8333, 0.355], ["Si", 0.0, 0.0, 0.355], ["Si", 0.1667, 0.3333, 0.355], ["Si", 0.3333, 0.6667, 0.355], ["Si", 0.3333, 0.1667, 0.355], ["Si", 0.5, 0.5, 0.355], ["Si", 0.6667, 0.8333, 0.355], ["Si", 0.5, 1.0, 0.355], ["Si", 0.6667, 0.3333, 0.355], ["Si", 0.8333, 0.6667, 0.355], ["Si", 0.8333, 0.1667, 0.355], ["C", 0.1667, 0.6667, 0.3421], ["C", 0.3333, 0.0, 0.3421], ["C", 0.1667, 0.1667, 0.3421], ["C", 0.3333, 0.5, 0.3421], ["C", 0.5, 0.8333, 0.3421], ["C", 0.5, 0.3333, 0.3421], ["C", 0.6667, 0.6667, 0.3421], ["C", 0.8333, 0.0, 0.3421], ["C", 0.6667, 0.1667, 0.3421], ["C", 0.8333, 0.5, 0.3421], ["C", 0.0, 0.8333, 0.3421], ["C", 0.0, 0.3333, 0.3421], ["H", 0.1667, 0.6667, 0.3202], ["H", 0.3333, 0.0, 0.3202], ["H", 0.1667, 0.1667, 0.3202], ["H", 0.3333, 0.5, 0.3202], ["H", 0.5, 0.8333, 0.3202], ["H", 0.5, 0.3333, 0.3202], ["H", 0.6667, 0.6667, 0.3202], ["H", 0.8333, 0.0, 0.3202], ["H", 0.6667, 0.1667, 0.3202], ["H", 0.8333, 0.5, 0.3202], ["H", 0.0, 0.8333, 0.3202], ["H", 0.0, 0.3333, 0.3202], ["Si", 0.9945, 0.4922, 0.9983], ["Si", 0.1704, 0.8366, 0.9996], ["Si", 0.9978, 0.0004, 0.0004], ["Si", 0.1711, 0.3311, 0.0004], ["Si", 0.3385, 0.6674, 0.9995], ["Si", 0.3336, 0.1698, 0.0017], ["Si", 0.5088, 0.503, 0.9995], ["Si", 0.6609, 0.8329, 0.0007], ["Si", 0.4935, 0.9989, 0.0004], ["Si", 0.6712, 0.331, 0.9996], ["Si", 0.8304, 0.6643, 0.0006], ["Si", 0.8322, 0.1669, 0.0006], ["C", 0.166, 0.6637, 0.0102], ["C", 0.3319, 0.0024, 0.0138], ["C", 0.165, 0.1644, 0.0141], ["C", 0.3378, 0.5, 0.0119], ["C", 0.4975, 0.8348, 0.0137], ["C", 0.5044, 0.3347, 0.0122], ["C", 0.6676, 0.6698, 0.0135], ["C", 0.8306, 0.9988, 0.0124], ["C", 0.6638, 0.163, 0.0133], ["C", 0.8342, 0.5001, 0.0131], ["C", 0.0001, 0.8326, 0.0115], ["C", 0.0033, 0.3321, 0.0127], ["Si", 0.1661, 0.6655, 0.0505], ["Si", 0.3332, 0.0006, 0.0519], ["Si", 0.1659, 0.1659, 0.0521], ["Si", 0.3344, 0.5001, 0.0512], ["Si", 0.4995, 0.8338, 0.0518], ["Si", 0.5014, 0.3339, 0.0513], ["Si", 0.6665, 0.667, 0.0518], ["Si", 0.8324, 0.9998, 0.0515], ["Si", 0.6656, 0.1656, 0.0516], ["Si", 0.8336, 0.4999, 0.0514], ["Si", 0.0002, 0.8331, 0.0511], ["Si", 0.0009, 0.3333, 0.0513], ["C", 0.1667, 0.5, 0.0644], ["C", 0.3333, 0.8333, 0.0644], ["C", 0.1667, 1.0, 0.0644], ["C", 0.3333, 0.3333, 0.0644], ["C", 0.5, 0.6667, 0.0644], ["C", 0.5, 0.1667, 0.0644], ["C", 0.6667, 0.5, 0.0644], ["C", 0.8333, 0.8333, 0.0644], ["C", 0.6667, 1.0, 0.0644], ["C", 0.8333, 0.3333, 0.0644], ["C", 0.0, 0.6667, 0.0644], ["C", 0.0, 0.1667, 0.0644], ["Si", 0.1667, 0.5, 0.1031], ["Si", 0.3333, 0.8333, 0.1031], ["Si", 0.1667, 1.0, 0.1031], ["Si", 0.3333, 0.3333, 0.1031], ["Si", 0.5, 0.6667, 0.1031], ["Si", 0.5, 0.1667, 0.1031], ["Si", 0.6667, 0.5, 0.1031], ["Si", 0.8333, 0.8333, 0.1031], ["Si", 0.6667, 1.0, 0.1031], ["Si", 0.8333, 0.3333, 0.1031], ["Si", 0.0, 0.6667, 0.1031], ["Si", 0.0, 0.1667, 0.1031], ["C", 0.1667, 0.6667, 0.1161], ["C", 0.3333, 0.0, 0.1161], ["C", 0.1667, 0.1667, 0.1161], ["C", 0.3333, 0.5, 0.1161], ["C", 0.5, 0.8333, 0.1161], ["C", 0.5, 0.3333, 0.1161], ["C", 0.6667, 0.6667, 0.1161], ["C", 0.8333, 0.0, 0.1161], ["C", 0.6667, 0.1667, 0.1161], ["C", 0.8333, 0.5, 0.1161], ["C", 0.0, 0.8333, 0.1161], ["C", 0.0, 0.3333, 0.1161], ["Si", 0.1667, 0.6667, 0.1547], ["Si", 0.3333, 0.0, 0.1547], ["Si", 0.1667, 0.1667, 0.1547], ["Si", 0.3333, 0.5, 0.1547], ["Si", 0.5, 0.8333, 0.1547], ["Si", 0.5, 0.3333, 0.1547], ["Si", 0.6667, 0.6667, 0.1547], ["Si", 0.8333, 0.0, 0.1547], ["Si", 0.6667, 0.1667, 0.1547], ["Si", 0.8333, 0.5, 0.1547], ["Si", 0.0, 0.8333, 0.1547], ["Si", 0.0, 0.3333, 0.1547], ["C", 1.0, 0.5, 0.1675], ["C", 0.1667, 0.8333, 0.1675], ["C", 0.0, 0.0, 0.1675], ["C", 0.1667, 0.3333, 0.1675], ["C", 0.3333, 0.6667, 0.1675], ["C", 0.3333, 0.1667, 0.1675], ["C", 0.5, 0.5, 0.1675], ["C", 0.6667, 0.8333, 0.1675], ["C", 0.5, 1.0, 0.1675], ["C", 0.6667, 0.3333, 0.1675], ["C", 0.8333, 0.6667, 0.1675], ["C", 0.8333, 0.1667, 0.1675], ["Si", 1.0, 0.5, 0.2063], ["Si", 0.1667, 0.8333, 0.2063], ["Si", 0.0, 0.0, 0.2063], ["Si", 0.1667, 0.3333, 0.2063], ["Si", 0.3333, 0.6667, 0.2063], ["Si", 0.3333, 0.1667, 0.2063], ["Si", 0.5, 0.5, 0.2063], ["Si", 0.6667, 0.8333, 0.2063], ["Si", 0.5, 1.0, 0.2063], ["Si", 0.6667, 0.3333, 0.2063], ["Si", 0.8333, 0.6667, 0.2063], ["Si", 0.8333, 0.1667, 0.2063], ["C", 0.1667, 0.6667, 0.2192], ["C", 0.3333, 0.0, 0.2192], ["C", 0.1667, 0.1667, 0.2192], ["C", 0.3333, 0.5, 0.2192], ["C", 0.5, 0.8333, 0.2192], ["C", 0.5, 0.3333, 0.2192], ["C", 0.6667, 0.6667, 0.2192], ["C", 0.8333, 0.0, 0.2192], ["C", 0.6667, 0.1667, 0.2192], ["C", 0.8333, 0.5, 0.2192], ["C", 0.0, 0.8333, 0.2192], ["C", 0.0, 0.3333, 0.2192], ["H", 0.1667, 0.6667, 0.2411], ["H", 0.3333, 0.0, 0.2411], ["H", 0.1667, 0.1667, 0.2411], ["H", 0.3333, 0.5, 0.2411], ["H", 0.5, 0.8333, 0.2411], ["H", 0.5, 0.3333, 0.2411], ["H", 0.6667, 0.6667, 0.2411], ["H", 0.8333, 0.0, 0.2411], ["H", 0.6667, 0.1667, 0.2411], ["H", 0.8333, 0.5, 0.2411], ["H", 0.0, 0.8333, 0.2411], ["H", 0.0, 0.3333, 0.2411], ["O", 0.1971, 0.3679, 0.5947], ["O", 0.3166, 0.0402, 0.7083], ["O", 0.723, 0.7185, 0.814], ["O", 0.7323, 0.4405, 0.6682], ["O", 0.8389, 0.5044, 0.9087], ["B", 0.3313, 0.4968, 0.6038], ["O", 0.4746, 0.0893, 0.8682], ["O", 0.3364, 0.4513, 0.6818], ["O", 0.265, 0.1932, 0.7566], ["O", 0.5078, 0.7939, 0.9259], ["O", 0.351, 0.7585, 0.8225], ["B", 0.3176, 0.8568, 0.8153], ["O", 0.1581, 0.842, 0.5955], ["O", 0.9939, 0.8133, 0.8484], ["B", 0.9169, 0.6828, 0.7404], ["O", 0.7082, 0.9757, 0.7424], ["Ca", 0.4984, 0.1631, 0.62], ["B", 0.2585, 0.2949, 0.7686], ["B", 0.7162, 0.9685, 0.7706], ["O", 0.6877, 0.5939, 0.9249], ["B", 0.5871, 0.3371, 0.6712], ["O", 0.4947, 0.3252, 0.6518], ["O", 0.637, 0.0092, 0.7874], ["O", 0.2402, 0.3626, 0.8463], ["O", 0.1946, 0.6928, 0.7536], ["O", 0.4615, 0.9862, 0.9667], ["O", 0.1598, 0.1448, 0.9328], ["O", 0.0027, 0.498, 0.595], ["B", 0.7773, 0.3566, 0.9084], ["Ca", 0.5121, 0.8176, 0.6185], ["O", 0.81, 0.2871, 0.9276], ["O", 0.3886, 0.9563, 0.7924], ["Ca", 0.1323, 0.0038, 0.6212], ["B", 0.678, 0.586, 0.9531], ["O", 0.4525, 0.4001, 0.8255], ["Ca", 0.9897, 0.3273, 0.621], ["B", 0.0144, 0.044, 0.94], ["O", 0.2069, 0.8767, 0.8245], ["O", 0.5364, 0.2461, 0.6945], ["B", 0.7976, 0.6044, 0.9092], ["O", 0.7687, 0.6499, 0.7445], ["O", 0.4652, 0.5005, 0.5938], ["O", 0.4435, 0.033, 0.6676], ["B", 0.3304, 0.3153, 0.8439], ["Ca", 0.3996, 0.8539, 0.8933], ["O", 0.8076, 0.6542, 0.967], ["O", 0.6655, 0.7468, 0.648], ["O", 0.8804, 0.7253, 0.8921], ["O", 0.1964, 0.8612, 0.9664], ["Ca", 0.3598, 0.617, 0.7491], ["B", 0.4989, 0.7623, 0.9522], ["B", 0.5053, 0.9765, 0.7777], ["B", 0.8605, 0.4352, 0.6731], ["B", 0.562, 0.3698, 0.8211], ["O", 0.5016, 0.7979, 0.7177], ["B", 0.0743, 0.5841, 0.743], ["O", 0.5445, 0.5179, 0.9658], ["O", 0.8261, 0.1833, 0.9674], ["O", 0.955, 0.4674, 0.6531], ["B", 0.8065, 0.8562, 0.6442], ["O", 0.1927, 0.8281, 0.8731], ["O", 0.6858, 0.2862, 0.8868], ["B", 0.1357, 0.8362, 0.8496], ["O", 0.4772, 0.9526, 0.7495], ["O", 0.3366, 0.6328, 0.5941], ["O", 0.8365, 0.1339, 0.5943], ["B", 0.8808, 0.7165, 0.8641], ["O", 0.9874, 0.0072, 0.9672], ["O", 0.4988, 0.9895, 0.5957], ["O", 0.635, 0.8276, 0.9669], ["O", 0.3245, 0.1831, 0.968], ["B", 0.4287, 0.0987, 0.6906], ["B", 0.8336, 0.9979, 0.6031], ["B", 0.0893, 0.2367, 0.6806], ["O", 0.3758, 0.7921, 0.6563], ["O", 0.96, 0.4513, 0.9658], ["B", 0.6085, 0.1386, 0.8823], ["O", 0.5053, 0.5045, 0.732], ["Ca", 0.7332, 0.0158, 0.9298], ["O", 0.014, 0.8127, 0.7316], ["O", 0.704, 0.8673, 0.5923], ["O", 0.9226, 0.978, 0.9199], ["B", 0.9944, 0.3871, 0.7078], ["O", 0.0167, 0.282, 0.6974], ["O", 0.5396, 0.6891, 0.7816], ["O", 0.3225, 0.1585, 0.5958], ["O", 0.37, 0.6793, 0.9663], ["O", 0.2585, 0.4064, 0.7773], ["O", 0.6861, 0.4777, 0.8094], ["Ca", 0.0146, 0.6651, 0.6234], ["Ca", 0.6424, 0.5288, 0.6231], ["Ca", 0.1256, 0.9416, 0.9047], ["O", 0.135, 0.3014, 0.6543], ["B", 0.7281, 0.604, 0.8242], ["O", 0.5467, 0.2428, 0.8301], ["B", 0.3292, 0.9354, 0.9523], ["O", 0.8283, 0.989, 0.6328], ["O", 0.9244, 0.8444, 0.6509], ["B", 0.5647, 0.9111, 0.7343], ["Ca", 0.3547, 0.5552, 0.8186], ["O", 0.6353, 0.0374, 0.8908], ["O", 0.1233, 0.138, 0.6885], ["Ca", 0.2427, 0.9333, 0.7519], ["O", 0.3455, 0.5072, 0.6343], ["B", 0.6347, 0.5746, 0.7396], ["B", 0.3302, 0.8872, 0.6598], ["Ca", 0.3398, 0.2771, 0.7101], ["B", 0.675, 0.7631, 0.792], ["O", 0.9377, 0.5696, 0.7458], ["B", 0.277, 0.4201, 0.6563], ["O", 0.9689, 0.0049, 0.593], ["O", 0.1975, 0.8706, 0.6553], ["Ca", 0.0689, 0.9083, 0.6883], ["O", 0.0864, 0.4761, 0.7283], ["O", 0.7795, 0.899, 0.7822], ["O", 0.6596, 0.3444, 0.5964], ["O", 0.3226, 0.9495, 0.9253], ["O", 0.7636, 0.6058, 0.8512], ["O", 0.3354, 0.1988, 0.8561], ["B", 0.2324, 0.221, 0.9561], ["O", 0.8332, 0.663, 0.5964], ["B", 0.4496, 0.1758, 0.8515], ["B", 0.8269, 0.3199, 0.957], ["Ca", 0.4867, 0.691, 0.6778], ["O", 0.8806, 0.4029, 0.6996], ["O", 0.6978, 0.3257, 0.9668], ["O", 0.193, 0.3145, 0.9671]]}, "definitions": "The barrier for holes is the channel's valence edge less the insulator's, and that for electrons is the insulator's conduction edge less the channel's. By our own rule, the glass's valence edge passes over one filled level for every 20 anions, which in oxides usually puts it 0.2 to 0.7 eV under the highest, and with nitrogen can put it further. Its conduction edge passes over up to as many empty levels that are spread over fewer than ten atoms.", "run_times": ["r²SCAN and HSE06 on the channel's crystal (8 atoms): 8 s on 16 vCPUs (Intel Xeon).", "melt, quench and vibrations of the glass with PET-MAD, 6 runs (127 atoms): 3,410 to 4,682 s each on 4 vCPUs (AMD EPYC).", "r²SCAN relaxation of the glass in the DFT code, 6 runs (127 atoms): 253 to 1,077 s each on 16 vCPUs (AMD EPYC, Intel Xeon).", "levels of the glass in the DFT code, once with HSE06 and twice with dielectric-dependent PBE0, 6 runs (127 atoms): 277 to 637 s each on 16 vCPUs (AMD EPYC, Intel Xeon).", "melt and quench of the insulator on the channel with PET-MAD, 10 runs (295 atoms): 788 to 1,996 s each on 16 vCPUs (AMD EPYC, Intel Xeon).", "r²SCAN relaxation of the stack in the DFT code, 10 runs (391 atoms): 202 to 588 s each on 16 vCPUs (AMD EPYC, Intel Xeon)."]}